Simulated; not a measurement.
{"material": "amorphous SiO₂/largely crystalline HfO₂ with an oxide layer of Nb, at 3.6×10¹⁴ cations/cm²", "family": "thinner and thicker dipole layers between amorphous silica and largely crystalline hafnia", "design": {"dopant": "Nb", "codopant": null, "share": 50, "cations": 4}, "added_cations_1e14_per_cm2": {"Nb": 3.63}, "method": "Learned potentials made this structure. NEP89 quenched the two films, and PET-MAD relaxed them, and then, with every mass set to 25 u, melted the middle of the stack at 5000 K, held it at 3200 K for 4.5 ps, cooled it to 1400 K in 9 ps and then to 100 K, and relaxed it. r²SCAN at 500 eV (PAW, Γ point, dipole correction) then relaxed it for up to 12 steps, towards 0.12 eV/Å. Atoms tagged 0 stayed where the potentials put them, and those tagged 2 moved as one body. The undoped stacks' and crystalline oxides' values were calculated beforehand in the DFT code, with the same PAW files. A threshold shift is the vacuum step of a blank, which is the same stack with a layer of HfO₂, less this stack's. The blank's layer has as many cations as this one. What HSE06 adds to the blank is taken from a blank with eight. No cell was tested for whether bonds still join the silica to the hafnia.", "check_against_measurements": "At this dose the method failed its check. With La, Al and Y, mean shifts from the blank were 0.165 V off, where predicting no shift gives 0.166, though the three came out in the measured order. From the stack with no layer, which wasn't the check's zero, they were 0.05 V off. The measured values were interpolated or scaled from other doses, and the other elements and quantities are unchecked at this one. No measured shift was compared for Nb.", "limits": "There is no silicon channel, gate metal or fixed charge, and the layer was put at the interface by hand. The potentials have no explicit long-range electrostatics. PET-MAD's energies favour large dipoles more than r²SCAN's do, so it probably exaggerates differences between layers. The slab's free faces can set its gap. The melt's height is fixed by an assumed volume for each oxide, which the added thickness mostly repeats.", "note": "This is one small glass. Its step scatters from glass to glass by 0.6 to 1.2 V, depending on the layer, so only the mean of many is a prediction. A state's shares are as the DFT code divides it among the atoms, and another division would give other shares.", "zero_of_the_shifts": "The blank only adds HfO₂ to HfO₂, which should shift nothing, yet its vacuum step lies 0.21 ± 0.05 V from that of the stack with no layer, for an unknown cause. So the zero of these shifts is unsure by about that much, and those from the blank were mostly more negative than the measured ones.", "threshold_shift_of_all_cells_V": {"mean": -0.245, "standard_error": 0.067, "cells": 128, "mean_from_the_stack_with_no_layer": -0.032}, "r2SCAN": {"vacuum_step_hafnia_less_silica_eV": -2.741, "slab_gap_eV": 2.959, "highest_filled_state_shares": {"O": 0.94, "Si": 0.02, "Hf": 0.0, "Nb": 0.03}, "lowest_empty_state_shares": {"O": 0.35, "Si": 0.01, "Hf": 0.05, "Nb": 0.6}, "threshold_shift_V": 0.954, "largest_force_left_eV_per_angstrom": 0.098, "dopants": {"Nb": {"effective_coordination_number": 4.63, "oxygen_bond_angstrom": 1.919, "share_of_its_oxygens_on_Si": 0.37, "share_of_its_oxygens_on_Hf": 0.58}}, "Si_O_Si_bridges": 44, "oxygens_on_one_Si": 8, "O_O_bonds": 0}, "structure_from_the_learned_potentials": {"cell_angstrom": [10.5, 10.5, 28.0], "elements": "O O O O O Si Si O Si Si Si Si O O O O O O Si O O O Si O Si Si O Si Si O O O O O O Si O O O O Si O O O O Si Si Si O O O Si Si Si O O O O O O O Si O O O Si O O Si Si O O Hf O O O Hf Hf O O O O Hf O O Hf O O Hf O Hf O O O Hf O O O O O Hf Hf O O O O O O O Hf O O O O O O O Hf Hf Hf Hf O O O O O Hf O O Hf Hf O O Hf Hf O O Hf Hf O Hf Hf O O O Nb O O Nb O O O Nb O O O O Nb", "tags": "00011101110100101100001110110011101000110001010010101100001001111000111112211211212111211122221112222112222221121112112221112222221211211211122111111111111111", "positions_angstrom": [[0.65, 7.372, 8.553], [7.923, 1.244, 8.782], [8.606, 9.774, 5.769], [5.3, 0.133, 14.844], [3.208, 0.826, 10.604], [7.661, 6.901, 9.96], [7.054, 9.508, 6.212], [6.406, 7.695, 10.552], [8.26, 2.763, 9.08], [5.33, 7.969, 11.694], [3.577, 5.791, 7.144], [1.244, 8.744, 12.096], [9.646, 9.429, 8.077], [1.666, 3.479, 5.217], [8.971, 7.812, 10.039], [0.365, 2.667, 7.315], [9.754, 2.727, 9.583], [3.047, 4.928, 11.242], [6.63, 6.561, 6.947], [2.725, 1.775, 6.839], [2.504, 6.864, 6.545], [7.392, 6.573, 8.392], [4.462, 1.188, 13.901], [1.041, 2.15, 11.177], [6.253, 3.665, 14.251], [6.426, 0.661, 8.519], [5.993, 8.544, 13.069], [7.828, 4.146, 11.52], [10.016, 9.482, 6.509], [9.395, 3.806, 5.444], [7.267, 3.292, 10.255], [7.859, 5.66, 10.974], [5.119, 9.122, 17.054], [0.58, 0.2, 6.326], [4.99, 0.809, 12.425], [1.262, 1.297, 7.328], [8.175, 3.65, 7.757], [7.003, 2.709, 5.518], [7.159, 3.17, 15.474], [2.635, 3.028, 9.363], [0.353, 3.848, 6.168], [1.536, 0.612, 8.757], [5.041, 6.431, 7.236], [5.688, 0.524, 9.916], [3.737, 4.37, 6.398], [2.997, 6.116, 12.348], [5.783, 1.675, 5.827], [3.136, 2.977, 5.833], [6.938, 3.896, 12.825], [4.432, 2.27, 5.1], [1.118, 8.636, 17.987], [7.929, 3.869, 6.171], [2.356, 4.566, 9.821], [2.038, 1.637, 9.979], [6.676, 9.743, 7.785], [6.801, 7.912, 6.042], [5.627, 1.62, 7.462], [6.175, 0.134, 5.386], [2.913, 1.1, 14.333], [0.434, 5.36, 6.785], [0.163, 8.031, 6.092], [10.242, 8.486, 9.324], [0.582, 9.066, 10.613], [4.374, 9.079, 11.048], [1.886, 7.241, 12.01], [0.928, 6.899, 6.998], [2.892, 5.455, 8.576], [7.207, 5.324, 6.06], [4.568, 0.172, 11.017], [0.01, 3.376, 10.839], [0.77, 4.668, 10.19], [9.328, 3.666, 11.896], [10.371, 2.17, 16.834], [1.566, 0.124, 20.887], [10.311, 8.23, 22.897], [6.673, 4.017, 18.802], [6.846, 7.85, 17.61], [3.314, 1.541, 21.37], [2.298, 9.175, 15.765], [4.147, 7.48, 15.22], [6.815, 0.171, 22.842], [3.304, 1.323, 19.243], [10.312, 6.79, 21.374], [5.047, 1.567, 17.337], [4.965, 2.697, 14.156], [8.42, 5.089, 18.773], [5.062, 7.904, 21.083], [8.829, 8.819, 17.681], [1.679, 10.479, 18.768], [2.747, 3.975, 15.741], [5.063, 9.377, 22.472], [8.574, 5.376, 20.888], [3.313, 0.172, 22.843], [8.56, 7.902, 21.086], [3.222, 2.709, 17.476], [4.838, 4.11, 16.978], [10.497, 3.513, 15.435], [6.809, 8.23, 22.9], [5.063, 2.656, 21.08], [6.814, 5.42, 22.842], [5.063, 4.127, 22.471], [1.782, 5.241, 18.767], [0.301, 8.964, 13.442], [10.316, 5.421, 22.847], [3.313, 5.422, 22.845], [3.314, 8.232, 22.898], [8.574, 0.124, 20.888], [1.565, 5.374, 20.888], [10.315, 0.17, 22.845], [10.181, 7.39, 17.21], [8.935, 3.457, 17.822], [8.563, 2.653, 21.085], [2.331, 9.832, 12.624], [6.729, 9.319, 18.989], [10.31, 0.903, 19.091], [1.562, 7.902, 21.087], [8.341, 6.352, 17.257], [3.223, 8.057, 17.236], [3.312, 6.792, 21.372], [6.811, 6.791, 21.374], [1.563, 9.377, 22.473], [3.344, 6.598, 19.271], [5.614, 5.141, 14.634], [3.397, 9.34, 18.822], [5.068, 0.128, 20.887], [10.315, 2.98, 22.894], [8.564, 9.376, 22.472], [6.811, 2.981, 22.896], [1.566, 2.653, 21.083], [1.566, 4.126, 22.472], [8.445, 0.015, 18.749], [3.315, 2.98, 22.897], [10.365, 6.186, 18.951], [5.031, 5.243, 18.788], [6.812, 1.543, 21.372], [1.189, 3.545, 17.923], [8.421, 1.134, 17.09], [8.566, 4.126, 22.472], [5.06, 0.043, 18.695], [6.855, 1.32, 19.209], [6.94, 2.57, 17.35], [10.314, 1.54, 21.371], [5.064, 5.377, 20.886], [3.411, 4.003, 19.043], [6.772, 6.533, 19.266], [5.527, 8.769, 14.877], [0.654, 4.873, 13.113], [2.918, 5.628, 13.937], [1.01, 4.956, 14.788], [4.498, 6.702, 12.185], [7.08, 8.192, 15.599], [2.306, 6.21, 16.987], [4.096, 5.425, 15.645], [1.776, 1.214, 17.193], [5.047, 6.577, 17.255], [0.165, 0.74, 15.265], [0.099, 6.506, 15.508], [1.484, 10.222, 14.452]]}, "structure_after_r2SCAN": {"cell_angstrom": [10.5, 10.5, 28.0], "elements": "O O O O O Si Si O Si Si Si Si O O O O O O Si O O O Si O Si Si O Si Si O O O O O O Si O O O O Si O O O O Si Si Si O O O Si Si Si O O O O O O O Si O O O Si O O Si Si O O Hf O O O Hf Hf O O O O Hf O O Hf O O Hf O Hf O O O Hf O O O O O Hf Hf O O O O O O O Hf O O O O O O O Hf Hf Hf Hf O O O O O Hf O O Hf Hf O O Hf Hf O O Hf Hf O Hf Hf O O O Nb O O Nb O O O Nb O O O O Nb", "tags": "00011101110100101100001110110011101000110001010010101100001001111000111112211211212111211122221112222112222221121112112221112222221211211211122111111111111111", "positions_angstrom": [[0.65, 7.372, 8.553], [7.923, 1.244, 8.782], [8.606, 9.774, 5.769], [5.47, 0.188, 14.794], [3.24, 0.81, 10.563], [7.705, 6.921, 9.934], [7.054, 9.508, 6.212], [6.452, 7.732, 10.501], [8.279, 2.758, 9.068], [5.423, 8.003, 11.671], [3.577, 5.791, 7.144], [1.322, 8.784, 12.072], [9.646, 9.429, 8.077], [1.666, 3.479, 5.217], [9.0, 7.84, 10.042], [0.365, 2.667, 7.315], [9.778, 2.73, 9.569], [3.12, 4.956, 11.227], [6.63, 6.561, 6.947], [2.725, 1.775, 6.839], [2.504, 6.864, 6.545], [7.392, 6.573, 8.392], [4.592, 1.244, 13.891], [1.072, 2.136, 11.167], [6.387, 3.725, 14.226], [6.426, 0.661, 8.519], [6.14, 8.579, 13.021], [7.9, 4.173, 11.483], [10.016, 9.482, 6.509], [9.395, 3.806, 5.444], [7.312, 3.308, 10.249], [7.926, 5.686, 10.946], [5.348, 9.193, 16.996], [0.58, 0.2, 6.326], [5.042, 0.89, 12.393], [1.262, 1.297, 7.328], [8.175, 3.65, 7.757], [7.003, 2.709, 5.518], [7.331, 3.256, 15.431], [2.679, 3.026, 9.374], [0.353, 3.848, 6.168], [1.536, 0.612, 8.757], [5.041, 6.431, 7.236], [5.722, 0.524, 9.925], [3.737, 4.37, 6.398], [3.117, 6.165, 12.306], [5.783, 1.675, 5.827], [3.136, 2.977, 5.833], [7.015, 3.925, 12.784], [4.432, 2.27, 5.1], [1.362, 8.678, 17.959], [7.929, 3.869, 6.171], [2.4, 4.564, 9.823], [2.068, 1.632, 9.962], [6.676, 9.743, 7.785], [6.801, 7.912, 6.042], [5.627, 1.62, 7.462], [6.175, 0.134, 5.386], [3.053, 1.13, 14.34], [0.434, 5.36, 6.785], [0.163, 8.031, 6.092], [10.267, 8.504, 9.318], [0.62, 9.078, 10.61], [4.42, 9.105, 11.102], [2.017, 7.302, 11.994], [0.928, 6.899, 6.998], [2.892, 5.455, 8.576], [7.207, 5.324, 6.06], [4.6, 0.198, 11.019], [0.049, 3.364, 10.816], [0.822, 4.658, 10.203], [9.39, 3.685, 11.884], [10.594, 2.206, 16.773], [1.817, 0.154, 20.825], [10.561, 8.259, 22.835], [6.907, 4.086, 18.718], [7.085, 7.911, 17.543], [3.564, 1.57, 21.308], [2.487, 9.211, 15.721], [4.352, 7.552, 15.158], [7.066, 0.2, 22.779], [3.537, 1.371, 19.188], [10.562, 6.819, 21.311], [5.287, 1.641, 17.29], [5.104, 2.746, 14.177], [8.659, 5.146, 18.708], [5.313, 7.933, 21.021], [9.065, 8.89, 17.636], [1.916, 10.535, 18.705], [2.947, 4.016, 15.679], [5.314, 9.406, 22.41], [8.824, 5.405, 20.825], [3.563, 0.201, 22.781], [8.81, 7.931, 21.023], [3.442, 2.772, 17.406], [5.026, 4.195, 16.924], [10.699, 3.539, 15.386], [7.06, 8.259, 22.838], [5.313, 2.684, 21.018], [7.065, 5.449, 22.78], [5.314, 4.156, 22.408], [2.023, 5.293, 18.704], [0.429, 8.968, 13.46], [10.566, 5.45, 22.785], [3.564, 5.451, 22.783], [3.564, 8.261, 22.835], [8.825, 0.153, 20.825], [1.816, 5.403, 20.826], [10.566, 0.199, 22.783], [10.41, 7.465, 17.167], [9.167, 3.51, 17.775], [8.814, 2.682, 21.023], [2.384, 9.917, 12.575], [6.965, 9.382, 18.922], [10.547, 0.96, 19.04], [1.813, 7.932, 21.024], [8.581, 6.414, 17.206], [3.452, 8.133, 17.164], [3.562, 6.821, 21.31], [7.061, 6.82, 21.311], [1.814, 9.406, 22.41], [3.589, 6.646, 19.221], [5.774, 5.213, 14.587], [3.636, 9.404, 18.762], [5.318, 0.157, 20.824], [10.566, 3.009, 22.832], [8.814, 9.405, 22.41], [7.062, 3.01, 22.834], [1.816, 2.682, 21.021], [1.816, 4.155, 22.41], [8.679, 0.077, 18.686], [3.566, 3.01, 22.834], [10.609, 6.246, 18.902], [5.263, 5.312, 18.714], [7.063, 1.572, 21.309], [1.429, 3.606, 17.871], [8.635, 1.186, 17.03], [8.817, 4.155, 22.409], [5.295, 0.099, 18.623], [7.097, 1.376, 19.159], [7.176, 2.627, 17.296], [10.565, 1.568, 21.308], [5.315, 5.406, 20.824], [3.646, 4.06, 18.984], [7.016, 6.589, 19.209], [5.747, 8.831, 14.829], [0.732, 4.947, 13.082], [3.046, 5.679, 13.9], [1.182, 5.0, 14.728], [4.626, 6.716, 12.162], [7.312, 8.262, 15.543], [2.593, 6.248, 16.934], [4.256, 5.495, 15.597], [2.012, 1.265, 17.135], [5.294, 6.653, 17.192], [0.315, 0.771, 15.256], [0.341, 6.549, 15.505], [1.622, 10.247, 14.42]]}, "run_times": ["melt and quench of 2 cells with the learned potential PET-MAD, 64 runs (158 atoms): 1,985 to 5,702 s each on 4 vCPUs (AMD EPYC, Intel Xeon).", "r²SCAN relaxation, 128 runs (158 atoms): 85 to 743 s each on 16 vCPUs (AMD EPYC, Intel Xeon).", "HSE06 single point, 4 runs (158 atoms): 402 to 542 s each on 16 vCPUs (AMD EPYC)."]}